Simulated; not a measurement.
{"formula": "CuI", "space_group": "P3m1", "property": "refractive index and optical absorption", "method": {"name": "r²SCAN with spin–orbit coupling, by independent particles, with the shift that would give HSE06's gap without the coupling, and without excitons, local fields or phonons", "program": "dft", "known_error": "In our tests it missed 15 measured gaps of compounds of Tl, Pb or Bi by 0.4 eV on average, mostly too low, and eight refractive indices were 4% too high."}, "notes": ["Each transition is smeared by 0.1 eV, which limits how well an onset is placed.", "Local fields would lower the index and the absorption most for light polarised perpendicular to its layers. In our tests on four layered semiconductors, that index less the one within the layers was 0.2 to 0.6 too high, so a large birefringence may be half the real one, and a small one many times too small or of the wrong sign.", "The onsets share the error of HSE06's gap. In our tests on 80 compounds of Cu or Ag, HSE06 missed the measured gap by 0.35 eV on average, and was usually too narrow.", "The remaining notes are on the crystal's structure and ground state.", "r²SCAN binds monovalent Cu in halides too weakly against divalent Cu and the metal, by 0.3 to 0.5 eV for each Cu atom in our tests against measurement. So it makes the real CuCl, CuBr and CuI unstable, and halides with less Cu too stable.", "r²SCAN+rVV10 puts Cu's and Ag's filled d levels too high, so such a compound's gap is typically 1 to 2 eV too narrow, and can close.", "With spin–orbit coupling a gap in r²SCAN+rVV10 is usually too narrow, so it needn't be nearer the real one than the gap without."], "structure": {"cell": {"a": 4.098, "c": 21.589}, "sites": [["Cu", "1a", 0, 0, 0], ["Cu", "1a", 0, 0, 0.3338], ["Cu", "1a", 0, 0, 0.6669], ["Cu", "1b", "1/3", "2/3", 0.2718], ["Cu", "1b", "1/3", "2/3", 0.9379], ["Cu", "1c", "2/3", "1/3", 0.6048], ["I", "1a", 0, 0, 0.2146], ["I", "1a", 0, 0, 0.5477], ["I", "1a", 0, 0, 0.8808], ["I", "1b", "1/3", "2/3", 0.0573], ["I", "1b", "1/3", "2/3", 0.3911], ["I", "1c", "2/3", "1/3", 0.7242]], "relaxed_in": "r²SCAN+rVV10", "starting_structure": "a calculated one from the Materials Project"}, "values": {"refractive_index_at_long_wavelengths": 2.32, "electronic_permittivity": 5.41, "refractive_index_at_589_nm": 2.44, "refractive_index_at_589_nm_by_polarisation": {"across c": 2.41, "along c": 2.49}, "birefringence_at_long_wavelengths": 0.071, "birefringence_at_589_nm": 0.084, "abbe_number": null, "onset_of_direct_absorption_at_1_per_μm_eV": 2.95, "onset_above_band_gap_eV": 0.23, "onset_of_direct_absorption_at_10_per_μm_eV": 3.89, "direct_absorption_at_589_nm_per_μm": 0, "efficiency_of_an_ideal_solar_cell_0.5_μm_thick_by_direct_absorption_percent": 5.7}, "measured": ["Measured on CuI (zincblende, F-43m): electronic permittivity 5.5.", "Measured on CuI (F-43m): electronic permittivity 4.84.", "Measured on CuI (marshite, F-43m): refractive index 2.313 (at 670.8 nm, natural crystal, Li line).", "Measured on CuI (marshite, F-43m): refractive index 2.385 (at 535 nm, natural crystal, Tl line).", "Measured on CuI (marshite, F-43m): refractive index 2.346 (at 589 nm, natural crystal).", "Measured on CuI (marshite, F-43m): refractive index 2.345 (at 589 nm).", "Measured on CuI (cubic, F-43m): refractive index 2.346 (at 589 nm).", "Measured on CuI (phase not stated): refractive index 2.346 (at 589 nm, cubic form)."], "ground_state": {"method": "r²SCAN+rVV10", "program": "dft", "energy_above_hull_meV_per_atom": 13, "magnetic_order": "none"}, "notes_on_the_results": {"notes": ["Every transition is moved up by 0.81 eV, which without the coupling would make the least direct gap 2.95 eV, as in HSE06. The coupling narrows r²SCAN's least direct gap by 0.23 eV, to 1.92 eV, which the shift makes 2.72 eV. It narrows r²SCAN's band gap by 0.23 eV, and the same change turns the 2.95 eV in HSE06 into 2.72 eV.", "Some polarisation reaches 1 per μm at 2.86 eV, and at 3.00 eV all of them do, a spread of 0.14 eV. By axis, it is first reached at 2.86 eV across c and 3.00 eV along c.", "Up to 10 eV, the mean ε₂, smoothed by 0.1 eV, has a peak of 11 at 8.0 eV.", "The mean index rises by 0.1008 from 656 to 486 nm, for an Abbe number of 14.3, which doesn't count, since the crystal absorbs at or near those wavelengths.", "Sunlight (AM1.5G) offers 3.8 mA/cm² above the band gap of 2.72 eV, of which a film 500 nm thick on a mirror, with no reflection at its front, absorbs 2.6. With only the radiative loss of a perfect absorber with that gap, a film's efficiency would be 5.7%.", "Without the coupling, by the same functional and shift, absorption would reach 1 per μm at 3.07 eV, which is 0.12 eV above its band gap of 2.95 eV; the spread between polarisations would be 0.18 eV; the index at 589 nm would be 2.43; the Abbe number would be 15.5; a film's efficiency would be 4.0%."]}, "run_times": {"this_property": ["r²SCAN single point, 2 runs (12 atoms): 9 s (36 k-points) and 22 s (162 k-points) on 4 vCPUs (AMD EPYC).", "r²SCAN single point with band energies, 2 runs (12 atoms, 36 k-points): 11 s (bands at 4 k-points) and 23 s (bands at 32 k-points) on 4 vCPUs (AMD EPYC).", "HSE06 single point with band energies (12 atoms, 36 k-points, bands at 2 k-points): 49 s on 16 vCPUs (AMD EPYC).", "r²SCAN+SOC single point with band energies (12 atoms, 36 k-points, with a search for the band edges over many further k-points): 24 s on 16 vCPUs (AMD EPYC).", "r²SCAN+SOC single point with independent-particle optics (12 atoms, 144 k-points, 3,888-point k-mesh for the optics, 330 bands): 23 min on 16 vCPUs (AMD EPYC).", "r²SCAN single point with independent-particle optics (12 atoms, 144 k-points, 3,888-point k-mesh for the optics, 165 bands): 2.9 min on 16 vCPUs (AMD EPYC).", "r²SCAN single point with independent-particle optics (12 atoms, 98 k-points, 165 bands, k·p interpolation between the k-points): 1.7 min on 4 vCPUs (AMD EPYC).", "Together these used 7.4 vCPU-hours."]}}